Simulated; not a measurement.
{"property": "XPS core-level shifts at a defect", "host": "silicon", "formula": "Si", "space_group": "Fd-3m", "defect": "Mg on a site of Si", "symbol": "Mg_Si(-2)", "charge": -2, "series": ["Core-level shifts of the host's atoms around a guest on a site of Si in silicon"], "method": "Every value is calculated by DFT, and not measured, in the plane-wave PAW program VASP 6.6.1. The cell has 216 sites, on a lattice from r²SCAN in our DFT code, with one mean-value k-point, a cutoff of 320 eV and the PAW files Mg_GW and Si_GW. The start is the lowest state of this charge in an earlier search of many sites, shapes and spins, in r²SCAN and HSE06. Its relaxation is in the meta-GGA r²SCAN, as a closed shell. That state's bonds, charges and core levels are used to choose at most three atoms, within 5.5 Å of the defect. On that structure, r²SCAN, the screened hybrid HSE06 and the GGA PBEsol give each one's binding energy as the difference of two total energies (ΔSCF), without and with a whole core hole. Its electron leaves the cell, the valence electrons relax, and the atoms and the other core electrons are held. The hole has no spin, and there is no spin–orbit coupling. Such an energy holds a constant of the PAW file, so only its shift is given, from a reference in the same supercell. Our own code aligns each cell with the perfect one by its far atoms' core levels, and takes out the potential of a charged defect's images, as Kumagai and Oba's point charges (Phys. Rev. B 89, 195205) in the crystal's calculated static permittivity. The warm-ups start from neutral atoms' density, which in a charged cell draws a harmless warning from VASP's mixer (BRMIX).", "definitions": "A positive shift is to a higher binding energy. It's that between two peaks of one sample, with one Fermi level, in the limit of few defects. A defect that moves the Fermi level also moves all the peaks together, which isn't counted. A charged defect's own potential is counted, with no screening by free carriers or by a nearby defect of the other sign. The initial-state part is from the Kohn–Sham core level in the ground state, and the screening part is the rest, which is negative where the electrons screen the hole better than at the reference. The final state is the one that an SCF with a closed shell reached, and there are no satellites, widths or intensities. Few atoms lie beside a dilute defect, so a shift doesn't show that its peak could be seen. A small v is a vacancy.", "lab_check": "This method missed its lab check, whose mark was a mean miss of 25%. On 36 shifts of a host's atom with one or two known bonds changed, r²SCAN's mean miss was 0.63 eV, or 56% of the measured shifts' mean size (59% in HSE06 and 52% in PBEsol). Of the 34 that were measured at 0.3 eV or more, it gave 33 the right sign and 1 almost no shift, but it gave the smaller shift of Si–H in silicon the wrong sign. All are lines of O, C, Si, Ge or As, so no metal's line was checked, and none was measured at a lone defect in a bulk crystal. They are of the same bond at a surface, at an interface or in a film, where its strain, screening and charge differ. Our shift was too large in 13 of the 14 where our defect was charged (mostly O–H), and too small in 15 of the 22 where it was neutral. On 6 shifts between two forms of a guest, mostly in heavily doped or implanted samples, r²SCAN's mean miss was 2.55 eV (89%), with every sign right. Most of that miss is from two shifts in SiO₂ between forms of opposite charge, which it made about 2.5 times too large.", "known_error": "In our tests in r²SCAN, a cell about twice as large moved 35 shifts at 16 charged defects by a mean 0.02 eV (1.5% of their mean size) and at most 0.08, and 12 shifts at 6 neutral ones by a mean 0.04 eV (6%) and at most 0.15, at a deep defect in silicon. A cutoff of 600 eV with harder PAW files for the light elements moved 20 shifts by a mean 0.01 eV (0.7%). Like atoms' core levels in the perfect cells differ by up to 0.04 eV, and mostly by under 0.01, so a shift of under 0.1 eV means little. Searching 47 defects again, with three times the random moves, found a state that was over 0.1 eV lower at 5 of their 154 stable charges (3%), all in oxides.", "notes": ["Mg's own line isn't given, as this defect is the reference for Mg's other forms in this crystal.", "With one k-point, atoms that should be alike beside a deep defect in silicon can differ in their places and shifts, and the most shifted of them is the one given. ", "In our tests on a few gas molecules, the frozen core of this PAW file for Si made Si 2p shifts about 10% larger than all-electron ΔSCF's in PySCF with bonds to F or Cl, and about 20% with bonds to O."], "lines": [{"line": "Si 2p", "atom": "Si3", "which": "the Si whose bonds the defect changes most, or one of several such, which is on or near a site of its own, 2.5 Å from the nearest part of the defect", "neighbours_in_r²SCAN": "3 Si at 2.32 Å and 1 Mg at 2.50 Å", "against": "the line of Si in the perfect crystal", "shift_eV": {"r²SCAN": -1.58, "HSE06": -1.59, "PBEsol": -1.44}, "agreement_between_methods": "The three methods agree on the sign. They span 0.15 eV, or 10% of their mean size.", "parts_in_r²SCAN_eV": {"initial_state": -1.55, "screening": -0.03}, "alignment_and_images_included_in_r²SCAN_eV": -0.43, "reference_sites_in_r²SCAN": [{"neighbours": "4 Si at 2.36 Å"}]}], "structure_in_r²SCAN": {"shape": "One Mg lies on a 4-fold site of Si, with 4 Si at 2.50 Å.", "largest_force_eV_per_Å": 0.03, "triplet_above_the_closed_shell_at_this_structure_and_k_point_eV": 0.72, "nearest_and_most_shifted_atoms": {"columns": "atom, x, y and z (Å from the defect's middle), and initial-state shift (eV; Si 2p) from its own site in the perfect crystal, or for one of the defect's own atoms from its reference", "rows": ["Mg1 0.000 0.000 0.000 –", "Si2 1.436 -1.455 -1.437 -1.55", "Si3 1.437 1.437 1.455 -1.55", "Si4 -1.454 1.437 -1.437 -1.55", "Si5 -1.446 -1.446 1.446 -1.50", "Si6 2.736 2.736 0.037 -0.61", "Si7 2.736 -0.038 -2.737 -0.61", "Si8 -0.038 2.737 -2.738 -0.61", "Si9 0.023 2.741 2.751 -0.61", "Si10 2.741 0.024 2.752 -0.61", "Si11 -2.752 2.741 -0.025 -0.61", "Si12 -2.752 0.024 -2.741 -0.61", "Si13 0.024 -2.752 -2.742 -0.61", "Si14 2.741 -2.753 -0.025 -0.61", "Si15 -0.034 -2.748 2.747 -0.61", "Si16 -2.748 -2.748 0.033 -0.61"]}, "primitive_cell_Å": ["0.0000 2.7221 -2.7221", "-2.7221 -2.7221 0.0000", "0.0000 2.7221 2.7221"], "supercell_matrix": [[-3, -6, -3], [-3, 0, 3], [-3, 0, -3]], "nearest_image_Å": 16.3}, "run_times": ["r²SCAN relaxation in VASP, with core levels and a triplet's single point (216 atoms): 970 s on 16 vCPUs (AMD EPYC).", "r²SCAN relaxation of the perfect cell in VASP, with core levels and Bader charges (216 atoms): 466 s on 16 vCPUs (AMD EPYC).", "r²SCAN single point in VASP, and its Bader charges in critic2 (216 atoms): 447 s on 16 vCPUs (Intel Xeon).", "r²SCAN single points without a core hole and with each, in VASP, from a semilocal warm-up, 2 runs (216 atoms): 458 to 488 s each on 16 vCPUs (AMD EPYC, Intel Xeon).", "HSE06 single point without a core hole, in VASP, from a semilocal warm-up, 2 runs (216 atoms): 1,063 to 1,251 s each on 16 vCPUs (AMD EPYC).", "HSE06 single point with a core hole, in VASP, from a semilocal warm-up, 2 runs (216 atoms): 870 to 1,160 s each on 16 vCPUs (AMD EPYC, Intel Xeon).", "PBEsol single points without a core hole and with each, in VASP, from a semilocal warm-up, 2 runs (216 atoms): 297 to 570 s each on 16 vCPUs (AMD EPYC, Intel Xeon).", "PBEsol single point without a core hole, in VASP, from a semilocal warm-up (216 atoms): 156 s on 16 vCPUs (AMD EPYC)."]}